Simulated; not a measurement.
{"formula": "PbU3O8", "space_group": "P-1", "property": "relaxed structure and formation energy", "method": {"name": "r²SCAN+U (U = 1 eV on uranium)", "program": "dft", "known_error": "On oxides and halides of Ce and uranium in our tests, it missed measured formation enthalpies by 0.04 eV per atom on average."}, "notes": ["A learned potential took the relaxation's first steps, and DFT finished it. No distortion of lower symmetry was looked for, except any that an order of spins or orbitals brings, so the crystal may be unstable against one.", "The values with spin–orbit coupling rest on a further run, with no atom moved and the spins started along c. All the others leave it out. Without spin–orbit coupling, the formation energy of a compound of Pb or Bi is probably too low.", "The hull is built from a list of measured and predicted phases of these elements, in the same method. Most of those were relaxed by a learned potential and then loosely by DFT, which in a few left the potential's cell as it was.", "The energies of the metals with a U, and of O₂, F₂ and Cl₂, each have a shift that is fitted to measured formation enthalpies.", "A label such as U1 counts that element's sites, in the structure's order.", "The formation energy is relative to fcc Pb, uranium's fitted energy and O₂'s fitted energy.", "Our list of phases has no other structure of this formula, so none was compared.", "The moments on uranium are the spins alone, without the orbital moment, which opposes the spin and is usually as large or larger. The real moments on uranium, and their order, may be quite different, or they may vanish.", "Uranium has no stable isotope, so this crystal is radioactive.", "The formation energy isn't corrected for spin–orbit coupling.", "In our tests on UO₂, CeO₂ and CeF₃, the gap in r²SCAN+U was about 1 to 3 eV too narrow (against the measured gaps in Chen and Kaltsoyannis, J. Phys. Chem. C 126, 11426, 2022; Lukens et al., Chemical Science, 2023; and Itoh et al., Journal of Luminescence, 2009).", "With spin–orbit coupling a gap in r²SCAN+U is usually too narrow, so it needn't be nearer the real one than the gap without.", "r²SCAN+U can choose the wrong magnetic order, or give one to a crystal that really has none.", "With a U, an order of the f orbitals can distort a crystal far more than it really does."], "caution": "Some of these results are doubtful; see the notes after them.", "values": {"formation_energy_eV_per_atom": -3.186, "energy_above_hull_meV_per_atom": 9, "band_gap_eV": 0.91, "gap_is_direct": true, "least_direct_gap_eV": 0.91, "density_g_per_cm3": 10.52, "volume_Å3_per_atom": 13.8, "magnetic_order": "ferromagnetic", "kind_of_order_is_decided_in_this_method": true, "net_moment_μB_per_formula_unit": 4.0, "band_gap_with_spin_orbit_eV": 0.73, "dimensions_of_bonding": 3, "is_polar": false, "nearest_neighbours_Å": {"U–O": 2.14, "Pb–O": 2.52}, "neighbours": {"Pb": "8 O at 2.52 to 2.61 Å [PbO₈ cube]", "U1 and U3": "8 O at 2.14 to 2.45 Å [distorted UO₈ cube]", "U2": "8 O (4 at 2.30, 2 at 2.43 and 2 at 2.48 Å) [UO₈ cube]", "O1 and O2": "3 U at 2.20 to 2.43 Å and 1 Pb at 2.57 to 2.59 Å", "O3": "4 U at 2.21 to 2.48 Å", "O4": "2 U at 2.14 and 2.30 Å and 2 Pb at 2.52 and 2.61 Å"}, "shortest_distances_of_other_pairs_Å": {"Pb–U": 3.85, "U–U": 3.85, "Pb–Pb": 3.86}, "lowest_mixture_of_other_formulas": [{"formula": "Pb3U4O13", "space_group": "Pmma", "share_of_atoms": 0.556, "formation_energy_eV_per_atom": -2.871, "structure_is_by_analogy": true}, {"formula": "UO2", "space_group": "Cmce", "share_of_atoms": 0.25, "formation_energy_eV_per_atom": -3.696, "structure_is_from": "our own calculations"}, {"formula": "U2O5", "space_group": "C2/c", "share_of_atoms": 0.194, "formation_energy_eV_per_atom": -3.477, "structure_is_by_analogy": true}], "energy_above_that_mixture_meV_per_atom": 9}, "structure": {"cell": {"a": 3.856, "b": 6.668, "c": 6.872, "alpha": 110.37, "beta": 90.31, "gamma": 90.04}, "sites": [["Pb", "1a", 0, 0, 0], ["U", "1e", 0.5, 0.5, 0], ["U", "1f", 0.5, 0, 0.5], ["U", "1g", 0, 0.5, 0.5], ["O", "2i", 0.0198, 0.1485, 0.4026], ["O", "2i", 0.0322, 0.5899, 0.8611], ["O", "2i", 0.4687, 0.604, 0.3784], ["O", "2i", 0.4831, 0.1597, 0.8545]], "relaxed_in": "r²SCAN+U (U = 1 eV on uranium)", "before_relaxation": {"source": "a calculated one, made by putting other elements into a structure from the Materials Project or the Crystallography Open Database and relaxing it with the learned potential PET-OMat", "space_group": "Cmmm", "cell": {"a": 7.724, "b": 11.13, "c": 3.832}, "sites": [["Pb", "2a", 0, 0, 0], ["U", "2b", 0.5, 0, 0], ["U", "4f", 0.25, 0.25, 0.5], ["O", "4j", 0, 0.1534, 0.5], ["O", "4j", 0, 0.3852, 0.5], ["O", "8p", 0.2263, 0.3668, 0]]}}, "notes_on_the_results": {"notes": ["The crystal's relaxation began in space group Cmmm with 12 atoms in the primitive cell, and didn't keep that symmetry.", "Through its 8 O, Pb shares edges with 2 Pb and 10 U. Through their 8 O, U1 and U2 each share edges with 4 Pb and 8 U. Through its 8 O, U3 shares edges with 2 Pb and 10 U.", "Occupations of the f shells' natural orbitals, out of 1 for each spin, with U = 1 eV on uranium: U3, majority 0.98, 0.26, 0.25, 0.14, 0.09, 0.08, 0.07 and minority 0.20, 0.13, 0.11, 0.08, 0.07 × 2, 0.04; U2, majority 0.97, 0.96, 0.15, 0.11, 0.06, 0.05, 0.04 and minority 0.12, 0.07, 0.06, 0.04 × 2, 0.03, 0.02; U1, majority 0.98, 0.26, 0.24, 0.12, 0.10, 0.08, 0.07 and minority 0.20, 0.16, 0.10, 0.08, 0.07, 0.06, 0.03. These 5f orbitals are found without spin–orbit coupling, which would mix them, so the real states are combinations of them.", "The electrons with a U may settle in several states, and this is the lowest that a search found in this cell. The orbitals with a U have less symmetry than the starting structure, and the atoms were free to follow.", "The band gap is direct, at the zone-boundary point k = (0.5, −0.5, 0). Both edges of the gap belong to the majority spin. The conduction bands are as low at the zone-boundary point k = (0.5, 0, −0.5), to within 0.01 eV. Here k is in the reciprocal axes of the conventional cell.", "Spin–orbit coupling changes the gap by at most a third, and on average narrows the direct gaps by under a third of the least one, so the bands are taken not to be inverted by it."]}, "run_times": {"relaxation_and_ground_state": ["r²SCAN+U single point, 7 runs (12 atoms): from 44 s (36 k-points, spin-polarised, light settings) to 7.2 min (54 k-points, spin-polarised) on 4 vCPUs (Intel Xeon), summing to 17 min.", "r²SCAN+U single point, 24 runs (spin-polarised): from 42 s (12 atoms, 120 k-points, light settings) to 34 min (48 atoms, 90 k-points) on 16 vCPUs (Intel Xeon), summing to 98 min.", "r²SCAN+U search for the lowest filling of the orbitals, 3 runs (12 atoms, 16 k-points, spin-polarised, light settings): 86 s to 10 min each on 4 vCPUs (Intel Xeon), summing to 14 min.", "r²SCAN+U relaxation, 6 runs (spin-polarised): from 6.3 min (12 atoms, 240 k-points, 2 steps) to 38 min (12 atoms, 120 k-points, 14 steps) on 16 vCPUs (Intel Xeon), summing to 1.9 h.", "r²SCAN+U relaxation (48 atoms, 90 k-points, spin-polarised, 7 steps): 1.7 h on 32 vCPUs (Intel Xeon).", "r²SCAN+U relaxation, with its SCF unconverged, 3 runs (spin-polarised): from 4.9 min (12 atoms, 120 k-points, 4 steps) to 20 min (48 atoms, 90 k-points) on 16 vCPUs (Intel Xeon), summing to 30 min.", "r²SCAN+U single point with band energies, 4 runs (12 atoms, spin-polarised): from 33 s (80 k-points, bands at 19 k-points) to 2.9 min (360 k-points, bands at 371 k-points) on 16 vCPUs (Intel Xeon), summing to 7.0 min.", "r²SCAN+U+SOC single point with band energies, 2 runs (12 atoms, 80 k-points): 5.4 min (bands at 19 k-points) and 13 min (with a search for the band edges over many further k-points) on 16 vCPUs (Intel Xeon).", "Together these used 130 vCPU-hours."]}}